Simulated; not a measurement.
{"formula": "CeSiO4", "space_group": "I4_1/amd", "property": "point defect", "of": {"defect": "Nb on Ce's site"}, "method": {"name": "r²SCAN supercell at one k-point, searched from several starting structures in PBEsol, relaxed in VASP, given its energies by single points in our DFT code, corrected for its size, and set against HSE06's band edges", "program": "VASP 6.6.1 for the supercells' structures, with our DFT code for their energies, our DFT code for the band edges and the permittivity, and pydefect 0.10.1 for the correction", "known_error": "Twenty donors' levels were 0.15 eV from measured ones on average, but the seven deeper than 0.1 eV were 0.4 off and the worst 1.4; formation energies were 0.5 eV off for Schottky and Frenkel pairs, nearly all in halides, and a like calculation of neutral oxygen vacancies was 0.8 eV off. All those tests but the oxygen vacancies' had VASP's energies for the supercells, and not our DFT code's. The cells weren't relaxed again in our DFT code, which would usually change the energies only slightly. A capture's relaxation and emission peak are more sensitive to that."}, "notes": ["Charges from +1 to −1 were calculated, in a supercell of 72 atoms whose images lie 9.9 Å apart. There, at one mean-value k-point, away from Γ, VASP relaxed ten defect structures with PBEsol, and then, with r²SCAN, the best at each charge that the defect held. A relaxation stops, often at its first step in the second functional, once it is predicted to gain under 4 meV more in the first or 8 meV in the second, and that gain is counted. One that runs out of steps may have up to 50 meV left. The size correction (after Kumagai and Oba) uses a static permittivity of 16 to 22 by axis.", "The remaining notes are on the crystal's structure and ground state.", "The gap in r²SCAN is typically 20 to 30% too narrow, by our tests."], "caution": "Some of these results are doubtful; see the notes after them.", "structure": {"origin_choice": 2, "cell": {"a": 6.996, "c": 6.234}, "sites": [["Ce", "4a", 0, 0.75, 0.125], ["Si", "4b", 0, 0.25, 0.375], ["O", "16h", 0, 0.0712, 0.2066]], "relaxed_in": "r²SCAN", "starting_structure": "a measured one from the Crystallography Open Database"}, "values": {"host_band_gap_eV": 3.18, "stable_charges": [1, 0], "further_charges_may_be_stable": true, "transition_levels": [{"charges": "+1/0", "above_valence_band_eV": 2.45, "below_conduction_band_eV": 0.73, "kind": "electron localised at the defect"}], "formation_energy_with_fermi_level_at_valence_band_top_eV": {"+1": -1.76, "0": 0.69}, "formation_energy_with_fermi_level_in_mid_gap_eV": -0.18, "growth_for_these_energies": {"favours_the_defect": "most", "chemical_potentials_from_elements_at_0_K_eV": {"Nb": -4.05, "Ce": -6.04}, "in_equilibrium_with": ["the phases into which the crystal would decompose, in its place", "solid CeO₂ from the Materials Project", "solid CeNbO₄ from the Materials Project"]}, "unpaired_electrons": {"+1": 0, "0": 1}, "capture_of_a_carrier": {"charge_before": 0, "captures": "hole", "zero_phonon_line_eV": 2.45, "relaxation_energy_eV": 0.51, "mean_phonon_energy_meV": 75, "huang_rhys_factor": 6.8, "classical_barrier_to_nonradiative_capture_eV": 1.84, "emission_peak_if_radiative_eV": 1.94, "emission_width_at_300_K_eV": 0.49}}, "ground_state": {"method": "r²SCAN", "program": "our DFT code", "energy_above_hull_meV_per_atom": 22, "magnetic_order": "none"}, "notes_on_the_results": {"notes": ["Those differ slightly, which adds to the error of any difference between the runs, and can by itself fail a check.", "Aligned by the mean electrostatic potential, HSE06's valence-band top lies 0.69 eV below r²SCAN's, and its conduction-band bottom 0.70 eV above r²SCAN's, whose gap is 1.80 eV with the supercell's settings. Unless it is said below, a deep level stays put while those edges move, so its depth changes by that edge's shift.", "The formation energies and levels are from single points in our DFT code with r²SCAN, at the same k-point, on the structures that VASP relaxed: the perfect cell's and the defect's at a charge of +1, and also as the trapped electron distorts it. The elements' energies are our DFT code's too, as the chemical potentials are. The structures, the spins, the orbitals that decide which states count and the relaxation that follows a capture are VASP's. So are r²SCAN's own gap and band edges above, and the energy by which the perfect crystal traps a carrier, which therefore compares only roughly with the energies here.", "At the level (+1/0) the electron is localised on a single Ce (one with 8 O neighbours). Its energy is taken from the orbital that it fills, in the distorted cell with that orbital empty, since r²SCAN would spread it out, and moves with the conduction-band bottom from r²SCAN to HSE06. It isn't known whether the defect can turn negative, since no starting structure put a second electron into the first one's distortion.", "At a charge of +1, it has 8 O at 2.11 to 2.23 Å, where Ce had 8 O at 2.30 to 2.42 Å. At a charge of 0 the defect has the localised electron. 97% of its orbital is on one Ce. The Ce's 8 bonds to O, of 2.30 to 2.43 Å, lengthen by 0.05 Å.", "These energies put the crystal 22 meV per atom above its competing phases of other formulas, which is within the functional's error, so it is taken as level with them, which narrows the chemical potentials' range or fixes them.", "At a charge of 0 the defect can capture a hole from the valence-band top, which frees 2.45 eV. The atoms then move, by 1.1 amu^½ Å in mass-weighted distance, and give 0.51 eV to phonons, so the emission peaks at 1.94 eV. Of that relaxation, 0.25 eV is the correction for the cell's size, mostly for the ions' polarisation beyond it. The motion and its forces are only those within the cell. By the forces that set off that motion, the phonons' mean energy is 75 meV, and so the Huang–Rhys factor is 6.8. That makes the band 0.46 eV wide at half its height in the cold, and 0.49 eV at 300 K. The two states' parabolas cross 1.8 eV up, which is the classical barrier to capture without light. Any error in HSE06's gap passes into these energies. Stiff modes rule the phonons' mean energy, so the Huang–Rhys factor is a lower bound. This isn't the light of a transition within Nb's own d or f shells, which wasn't calculated. The hole is taken from its band's edge, though by this method it first traps itself in this crystal, by perhaps 0.19 eV, which would lower the zero-phonon line by as much. In our tests in GaN, this method's emission peaks were 0.15 to 0.9 eV too low.", "Where Nb has a partly filled d or f shell, its levels are less sure, since r²SCAN misplaces such a shell. Much of the conduction-band bottom lies on Ce, whose 4f levels r²SCAN misplaces, so the defect's levels are less sure than usual. At a charge of −1 the extra electrons spread widely from each of the search's usual starting structures that settled in PBEsol, whose conduction band lies too low. A DX centre isn't ruled out.", "By this method an electron also traps itself in the perfect crystal, by 0.44 eV, so no more than the rest of its depth binds it to the defect.", "O₂ is taken as no richer than at 1000 K and 1 bar, and all else is at 0 K. With the Fermi level less than 1.76 eV above the valence-band top its energy is below zero, so it would form until it had pushed the Fermi level back.", "Only the nearest neighbours are listed, so longer bonds may be left out. HSE06 often makes so wide a gap too narrow, by a few tenths of an eV or, in the widest, by over 2 eV, so levels may lie further from one edge or both than is given, and one just inside the true gap may be missed. The edges' error also passes into the formation energies of charged states, and of those with a shallow or localised carrier."]}, "run_times": {"this_property": ["Our DFT code, r²SCAN single point, 4 runs: from 7 s (12 atoms, 4×4×4 k-mesh) to 3.1 min (72 atoms, 1 k-point, charged cell) on 4 vCPUs (Intel Xeon), summing to 7.6 min.", "Our DFT code, HSE06 single point with band energies (12 atoms, 4×4×4 k-mesh, bands at 3 k-points): 31 s on 16 vCPUs (Intel Xeon).", "Our DFT code, r²SCAN single point with band energies (12 atoms, 5×5×5 k-mesh, bands at 4 k-points): 8 s on 4 vCPUs (Intel Xeon).", "Our DFT code, r²SCAN DFPT Γ-point phonons, permittivity and Born charges with their ground state (12 atoms, 5×5×5 k-mesh, 6×6×6 k-mesh for the field's response in a reduced basis, 12×12×12 k-mesh for the sum of the electric susceptibility): 4.5 min on 16 vCPUs (Intel Xeon).", "pydefect, finite-size charge corrections, 16 runs: 1 to 3 s each on 4 vCPUs, summing to 36 s.", "Our DFT code, r²SCAN single point with band energies (12 atoms, 5×5×5 k-mesh, bands at 16 k-points): 23 s on 4 vCPUs (Intel Xeon).", "Its runs, timed or not, include those on the perfect crystal, and any on an element, but not those behind its hull of competing phases."]}}